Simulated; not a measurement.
{"formula": "La2Pd5Au12", "space_group": "R-3m", "property": "optical response and colour of a metal", "method": {"name": "r²SCAN", "program": "dft", "known_error": "In our tests on 21 metals, its reflectance near 633 nm missed the measured one by 4 percentage points in the median, but by 19 to 28 in copper, TiN and AuAl₂, and in an earlier test by 38 in VN."}, "notes": ["The spectrum is that of independent particles, without local fields or spin–orbit coupling. The free electrons' damping isn't calculated, but taken as 0.1 eV. The transitions between bands are smeared by 0.1 eV, and their lifetimes, which would smooth peaks and dips, are left out.", "A reflectance is a flat surface's at normal incidence, and the colour is that of its mirror reflection in daylight. They and ε are means over polarisations. The film is free-standing and has that mean ε, and the sunlight is AM1.5G. The sphere is far smaller than the wavelength, and a value for a range is a mean over photon energy.", "r²SCAN puts the filled d bands of Au too high, so any transitions from them begin too low, in a true metal by some tenths of an eV. r²SCAN misplaces the f levels of La, so the transitions from or to them are unreliable.", "The lowest plasmon is taken as the first energy at which ε₁ rises through zero with an ε₂ under 2, or under 5 if that zero is sharp."], "structure": {"cell": {"a": 9.497, "c": 13.869}, "sites": [["La", "6c", 0, 0, 0.3167], ["Pd", "6c", 0, 0, 0.1029], ["Pd", "9d", 0.5, 0, 0.5], ["Au", "18f", 0.3005, 0, 0], ["Au", "18h", 0.1653, 0.8347, 0.485]], "relaxed_in": "r²SCAN", "starting_structure": "a calculated one from the Alexandria database"}, "values": {"unscreened_plasma_energy_of_free_electrons_eV": 4.15, "least_unscreened_plasma_energy_over_polarisations_eV": 3.85, "polarisation_of_plasmon_and_onset": "along c", "lowest_plasmon_eV": null, "interband_onset_eV": null, "reflectance_percent": {"450 nm": 53, "550 nm": 55, "633 nm": 55, "650 nm": 55}, "permittivity_at_633_nm": {"ε1": -1.8, "ε2": 19}, "interband_ε2": {"0.5 eV": 59, "0.75 eV": 36, "1 eV": 29, "1.25 eV": 25, "1.5 eV": 25, "2 eV": 19, "3 eV": 12, "5 eV": 5.8}, "plasmonic_quality_−ε1/ε2_at_633_nm": 0.1, "colour_CIELAB": {"L*": 79, "a*": -1, "b*": 2, "C*": 2}, "sunlight_absorbed_by_an_opaque_piece_percent": 40, "daylight_through_a_10_nm_film_percent": 24, "width_of_hyperbolic_range_eV": 0.0, "absorption_of_a_small_sphere_in_water_um2_per_um3": {"400 to 700 nm": 17, "700 to 1350 nm": 5.6}, "mean_interband_ε2_from_800_to_2500_nm": 32}, "ground_state": {"method": "r²SCAN", "program": "dft", "energy_above_hull_meV_per_atom": 30, "magnetic_order": "none"}, "notes_on_the_results": {"notes": ["The free electrons' plasma energy is 4.15 eV (3.9 across c and 4.7 along c). The plasmon is given for light polarised along c, where the crystal conducts best. That polarisation's ε₁ first rises through zero at 7.17 eV, but with an ε₂ of 3.4 that is too damped to count as a plasmon. With such a loss a zero counts only if its width is under a fifth of its energy, and this one's width is more than that energy. That polarisation has no plasmon up to 24 eV.", "For light polarised along c, the ε₂ of the transitions between bands is already over 1 at 0.3 eV, the lowest energy that is looked at, so no onset is given.", "At 633 nm, depending on the polarisation, it reflects 56% across c and 53% along c, a contrast of 3 points.", "The absorption of a small sphere of it in water has no strong, clear peak between 0.5 and 5 eV, but rises to 84 μm² per μm³ by 5 eV. The sphere's plasmon needs ε₁ near −3.5 and a small ε₂.", "From 7.62 eV to 7.82 eV, ε₁ is negative for one polarisation and positive for another, and that is the widest of several such stretches. But to count as hyperbolic it has to be larger in size than ε₂ in both, and no such range is 0.05 eV wide. Within that stretch it comes nearest at 7.72 eV, where ε is −0.32 + 3.4i across c and 0.07 + 3.2i along c."]}, "run_times": {"this_property": ["r²SCAN single point with independent-particle optics (19 atoms, 175 k-points, 326 bands, k·p interpolation between the k-points): 9.1 min on 4 vCPUs (Intel Xeon)."]}}